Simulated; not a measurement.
{"formula": "Ti5Ta2Nb5", "space_group": "C2/m", "property": "electric field gradients and quadrupole couplings", "method": {"name": "r²SCAN", "program": "dft", "known_error": "In our tests on 74 crystals, none a known magnet or with a U, 83 quadrupole couplings lay typically 10% from the measured ones, but small ones can be far off, and in four salts with nearly degenerate d orbitals Fe's Mössbauer splittings were mostly 1.6 to 3 times too large."}, "notes": ["The gradients are for atoms at rest. Vzz is the tensor's principal value of largest size. A coupling is the size of eQVzz/h, for the isotope's tabulated quadrupole moment Q (Stone, IAEA, INDC(NDS)-0833, 2021). A site's number counts its element's sites in the structure's order.", "Spin–orbit coupling is left out, which can move the gradients at and beside Ta. In our tests it moved some heavy elements' by next to nothing, and Bi's in Bi₂Se₃ by over half.", "The gradients are those of the magnetic state, whose order, uneven filling of the orbitals or slight distortion can give a site a gradient or an asymmetry that the structure's symmetry forbids. Where it makes a site's atoms differ, the largest is given. An NQR line leaves out the hyperfine field of that order, which would split it.", "The remaining notes are on the crystal's structure and ground state.", "r²SCAN can give a metal moments that are too large, or that the real one lacks, and can choose the wrong order."], "caution": "Some of these results are doubtful; see the notes after them.", "values": {"sites": {"Ti1": {"Vzz_1e21_V_per_m2": 0.72, "asymmetry": 0.05, "isotope": "49Ti", "quadrupole_coupling_size_MHz": 4.31, "highest_NQR_line_MHz": 0.923}, "Ti2": {"Vzz_1e21_V_per_m2": 0.34, "asymmetry": 0.38, "isotope": "49Ti", "quadrupole_coupling_size_MHz": 2.04, "highest_NQR_line_MHz": 0.431}, "Ti3": {"Vzz_1e21_V_per_m2": -0.72, "asymmetry": 0.64, "isotope": "49Ti", "quadrupole_coupling_size_MHz": 4.31, "highest_NQR_line_MHz": 0.884}, "Ta": {"Vzz_1e21_V_per_m2": 1.37, "asymmetry": 0.76, "isotope": "181Ta", "quadrupole_coupling_size_MHz": 105, "highest_NQR_line_MHz": 21.1}, "Nb1": {"Vzz_1e21_V_per_m2": -3.33, "asymmetry": 0.05, "Vzz_axis": "towards a neighbouring Nb", "isotope": "93Nb", "quadrupole_coupling_size_MHz": 25.8, "highest_NQR_line_MHz": 4.3}, "Nb2": {"Vzz_1e21_V_per_m2": -2.12, "asymmetry": 1.0, "isotope": "93Nb", "quadrupole_coupling_size_MHz": 16.4, "highest_NQR_line_MHz": 2.49}, "Nb3": {"Vzz_1e21_V_per_m2": -2.65, "asymmetry": 0.06, "Vzz_axis": "along its bonds to Nb and Ta", "isotope": "93Nb", "quadrupole_coupling_size_MHz": 20.5, "highest_NQR_line_MHz": 3.42}}}, "structure": {"cell": {"a": 9.864, "b": 4.61, "c": 9.977, "beta": 110.65}, "sites": [["Ti", "2a", 0, 0, 0], ["Ti", "4i", 0.0841, 0, 0.7561], ["Ti", "4i", 0.1637, 0, 0.5046], ["Ta", "4i", 0.3344, 0, 0.0089], ["Nb", "2d", 0, 0.5, 0.5], ["Nb", "4i", 0.2497, 0, 0.2556], ["Nb", "4i", 0.411, 0, 0.7528]], "relaxed_in": "r²SCAN", "starting_structure": "a calculated one from the Alexandria database"}, "ground_state": {"method": "r²SCAN", "program": "dft", "energy_above_hull_meV_per_atom": 44, "magnetic_order": "antiferromagnetic", "kind_of_order_is_decided_in_this_method": false}, "notes_on_the_results": {"notes": ["At Nb2, a coarser mesh of k-points changes the gradient by 5%.", "By Löwdin's projections, Nb1's d orbitals hold 4.58 electrons, and dxy + dx²−y² − (dxz + dyz)/2 − dz² is +0.08, with z along the axis of Vzz; Nb2's d orbitals hold 4.53 electrons, and dxy + dx²−y² − (dxz + dyz)/2 − dz² is 0.00, with z along the axis of Vzz; Nb3's d orbitals hold 4.54 electrons, and dxy + dx²−y² − (dxz + dyz)/2 − dz² is +0.06, with z along the axis of Vzz. These counts move charge from anions to cations, so they compare only between sites with like neighbours, and to about 0.03 electron. A positive imbalance makes Vzz more positive, but uneven p orbitals, which aren't counted, often outweigh it.", "At Ti1, Ti2, Ti3 and Ta, a coarser mesh of k-points may change the gradient by up to a quarter, or by 0.04 × 10²¹ V/m² where it is small.", "Where the asymmetry is near 1, Vzz's sign and axis say little.", "The remaining notes are on the crystal's structure and ground state.", "The magnetic order is undecided, since the lowest states are too close to rank with confidence."]}, "run_times": {"this_property": ["r²SCAN single point with electric field gradients, 2 runs (24 atoms, spin-polarised): 1.8 min (240 k-points) and 4.0 min (540 k-points) on 16 vCPUs (AMD EPYC).", "r²SCAN single point (24 atoms, 256 k-points, spin-polarised): 2.5 min on 16 vCPUs (AMD EPYC).", "Together these used 2.2 vCPU-hours."]}}